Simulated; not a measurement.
{"formula": "Ba2CaZn3", "space_group": "Cmmm", "property": "Bader charges", "method": {"name": "r²SCAN, with Bader's analysis of the density", "program": "our DFT code", "known_error": "In our tests on over 100 crystals, our DFT code's and VASP's mean charges of an element differed by 0.01 e in the median, and by about 0.3 e at most, in perchlorates, where our DFT code's match a calculation with all the electrons."}, "notes": ["Sites are numbered by element in the order of the structure's list, and are given only where an element's atoms differ by 0.05 e or more.", "A Bader charge is not an oxidation state: in a salt it's usually smaller, and in an alloy it also counts how the atoms share the space.", "Our own script averages the atoms' charges, and gives any maximum of the density on a bond between two like atoms of a non-metal or metalloid to those atoms.", "Electrons between the atoms, as in an electride, count as an atom's unless the density has a maximum there."], "values": {"mean_charges_e": {"Ba": 1.02, "Ca": 1.29, "Zn": -1.11}, "charges_of_unlike_sites_e": {"Ba1": 1.02, "Ba2": 0.97, "Ba3": 1.04}, "mean_basin_volumes_Å3": {"Ba": 30.6, "Ca": 16.5, "Zn": 35.1}}, "structure": {"cell": {"a": 5.587, "b": 16.83, "c": 7.786}, "sites": [["Ba", "2a", 0, 0, 0], ["Ba", "2d", 0, 0, 0.5], ["Ba", "4i", 0, 0.3336, 0], ["Ca", "4j", 0, 0.3332, 0.5], ["Zn", "4l", 0, 0.5, 0.2698], ["Zn", "8n", 0, 0.1741, 0.2926]], "relaxed_in": "r²SCAN", "starting_structure": "a calculated one from the Alexandria database"}, "ground_state": {"method": "r²SCAN", "program": "our DFT code", "energy_above_hull_meV_per_atom": 75, "magnetic_order": "none"}, "run_times": {"this_property": ["Our DFT code, r²SCAN single point with Bader charges (12 atoms, 270 k-points): 15 s on 16 vCPUs (AMD EPYC)."]}}